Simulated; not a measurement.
{"formula": "MgAl2O4", "space_group": "R3m", "property": "spin–orbit splittings at the band edges", "method": {"name": "r²SCAN with spin–orbit coupling", "program": "dft", "known_error": "In our tests on 11 semiconductors with no atom heavier than tellurium, r²SCAN's split-off energies were typically 5% under the measured ones (in Carrier and Wei, arXiv:cond-mat/0403409), while its gaps are usually too narrow, and its spin splittings have had only one test against measurement (Sakano et al., arXiv:1205.3005)."}, "notes": ["The bands, and so the gap, were made self-consistent with spin–orbit coupling, with no atom moved.", "The remaining notes are on the crystal's structure and ground state.", "The gap in r²SCAN is typically 20 to 30% too narrow, by our tests."], "values": {"r²SCAN_gap_without_the_coupling_eV": 5.27, "r²SCAN_gap_with_the_coupling_eV": 5.26, "valence_top_at": "Γ", "conduction_bottom_at": "Γ", "valence_spin_splitting_meV": 0, "valence_spin_splitting_coefficient_α_eV_Å": "under 0.05", "conduction_spin_splitting_meV": 0, "conduction_spin_splitting_coefficient_α_eV_Å": "under 0.05"}, "structure": {"cell": {"a": 5.71, "c": 70.061}, "sites": [["Mg", "3a", 0, 0, 0], ["Mg", "3a", 0, 0, 0.0481], ["Mg", "3a", 0, 0, 0.1238], ["Mg", "3a", 0, 0, 0.1991], ["Mg", "3a", 0, 0, 0.2494], ["Mg", "3a", 0, 0, 0.4484], ["Mg", "3a", 0, 0, 0.5994], ["Mg", "3a", 0, 0, 0.6489], ["Mg", "3a", 0, 0, 0.7234], ["Mg", "3a", 0, 0, 0.8493], ["Al", "3a", 0, 0, 0.3243], ["Al", "3a", 0, 0, 0.4001], ["Al", "3a", 0, 0, 0.5247], ["Al", "3a", 0, 0, 0.7995], ["Al", "3a", 0, 0, 0.9245], ["Al", "9b", 0.167, 0.833, 0.5577], ["Al", "9b", 0.1667, 0.8333, 0.9577], ["Al", "9b", 0.1691, 0.8309, 0.1577], ["Al", "9b", 0.1694, 0.8306, 0.3573], ["Al", "9b", 0.1712, 0.8288, 0.7575], ["O", "3a", 0, 0, 0.0762], ["O", "3a", 0, 0, 0.1707], ["O", "3a", 0, 0, 0.2769], ["O", "3a", 0, 0, 0.3741], ["O", "3a", 0, 0, 0.4768], ["O", "3a", 0, 0, 0.5715], ["O", "3a", 0, 0, 0.6761], ["O", "3a", 0, 0, 0.7732], ["O", "3a", 0, 0, 0.8769], ["O", "3a", 0, 0, 0.9717], ["O", "9b", 0.1485, 0.8515, 0.3065], ["O", "9b", 0.1477, 0.8523, 0.5069], ["O", "9b", 0.1487, 0.8513, 0.9066], ["O", "9b", 0.1528, 0.8472, 0.1055], ["O", "9b", 0.1539, 0.8461, 0.7049], ["O", "9b", 0.1698, 0.8302, 0.8091], ["O", "9b", 0.1734, 0.8266, 0.4092], ["O", "9b", 0.1844, 0.8156, 0.2085], ["O", "9b", 0.1849, 0.8151, 0.6084], ["O", "9b", 0.1874, 0.8126, 0.0085]], "relaxed_in": "r²SCAN", "starting_structure": "a calculated one from the Materials Project"}, "ground_state": {"method": "r²SCAN", "program": "dft", "energy_above_hull_meV_per_atom": 16, "magnetic_order": "none"}, "notes_on_the_results": {"notes": ["Without the coupling, neither edge is a threefold level that lies clear of the other bands, so no split-off energy is given.", "Spins at the valence edge: the band's two branches lie within 1 meV of each other. Near Γ they have no splitting that is linear in k, or one with a coefficient under 0.05 eV Å.", "Spins at the conduction edge: the band's two branches lie within 1 meV of each other. Near Γ they have no splitting that is linear in k, or one with a coefficient under 0.05 eV Å.", "The remaining notes are on the crystal's structure and ground state.", "The crystal lies 16 meV per atom above another structure of this formula, a measured one (COD 9005807) in space group Fd-3m."]}, "run_times": {"this_property": ["r²SCAN+SOC single point with band energies (70 atoms, 16 k-points, with a search for the band edges over many further k-points): 4.0 min on 16 vCPUs (Intel Xeon)."]}}